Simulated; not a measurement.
{"formula": "ScMnAl", "space_group": "Amm2", "property": "orbital make-up of the electronic states", "method": {"name": "r²SCAN, with Löwdin's projections of the states", "program": "our DFT code", "known_error": "In our tests on 61 crystals, our DFT code and VASP agreed within 0.05 eV on a centre and 1 point on a share nine times in ten, but another choice of orbitals often changes a share by 10 to 60% of itself, and typically moves a centre by 0.1 eV, or by 0.3 for an early metal's d and 0.7 for a metal's p."}, "notes": ["Our DFT code projects the states on free atoms' orbitals, made orthogonal by Löwdin's method, and our own script averages over energy, so counts and shares are approximate.", "A shell's centre is the mean energy of the middle 80% of its filled states, over all its element's atoms, and its marks are the means around their 10% and 90% points. Its count includes its share of the bonds, so a formally empty shell has one too.", "Energies are from the Fermi level, and states are counted down to −12 eV, or −17 for Sc 3d and Al 3p. A shell may have gaps between its marks, so its centre is a mean and needn't be a level. Weight in a distant band can pull a mark far out, and the centre too.", "Densities of states are of both spins, and are converged to about 5%, except beside narrow peaks and in dips. Those at the Fermi level are averaged over about 0.1 eV, so beside a steep edge they take in its tail.", "The rest of the states lies in shells that aren't named, such as most elements' outer s, or in no orbital, as between the atoms. Most metals' empty p shells aren't projected on, so their neighbours' counts and shares take in part of that weight.", "The d shell of Sc is wide enough to take in part of the neighbours' states, so its weight in the filled states and at the Fermi level can be too high.", "The remaining notes are on the crystal's structure and ground state.", "r²SCAN can give a metal moments that are too large, or that the real one lacks, and can choose the wrong order.", "r²SCAN's large moments on Mn made several metals' volumes over 5% too large in our tests."], "caution": "The crystal's structure or ground state is in some doubt; see the notes after the results.", "structure": {"cell": {"a": 8.582, "b": 5.382, "c": 9.067}, "sites": [["Sc", "4c", 0.1779, 0, 0], ["Sc", "4c", 0.3097, 0, 0.3319], ["Mn", "2a", 0, 0, 0.5013], ["Mn", "2b", 0.5, 0, 0.832], ["Mn", "4d", 0, 0.2427, 0.2583], ["Al", "4c", 0.2442, 0, 0.67], ["Al", "4e", 0.5, 0.2429, 0.0779]], "relaxed_in": "r²SCAN", "starting_structure": "a calculated one from the Alexandria database"}, "values": {"filled_shells": {"Sc 3d": {"electrons_per_atom": 1.9, "centre_eV": -1.45, "lower_mark_eV": -4.2, "upper_mark_eV": -0.2}, "Mn 3d": {"electrons_per_atom": 5.6, "centre_eV": -2.84, "lower_mark_eV": -3.9, "upper_mark_eV": -0.9}, "Al 3p": {"electrons_per_atom": 2.7, "centre_eV": -2.9, "lower_mark_eV": -6.2, "upper_mark_eV": -0.7}}, "states_at_the_fermi_level_per_eV_per_atom": 0.62, "mean_states_per_eV_per_atom_in_ranges_from_the_fermi_level": {"−1.5 to 0 eV": 0.73, "−0.3 to 0 eV": 0.76, "0 to 0.3 eV": 0.66, "0 to 1.5 eV": 0.91}, "shares_at_the_fermi_level_percent": {"Sc 3d": 44, "Mn 3d": 27, "Al 3p": 14, "the rest": 15}, "states_at_the_fermi_level_per_eV_per_atom_of_its_element": {"Sc 3d": 0.81, "Mn 3d": 0.5, "Al 3p": 0.26}}, "ground_state": {"method": "r²SCAN", "program": "our DFT code", "energy_above_hull_meV_per_atom": 23, "magnetic_order": "ferrimagnetic", "kind_of_order_is_decided_in_this_method": false}, "notes_on_the_results": {"notes": ["Within 1.5 eV of the Fermi level the density of states, per eV and atom and averaged over about 0.1 eV, is highest (1.18) at +1.20 eV. Within 1.5 eV of the Fermi level it is lowest (0.55) at the lower end of that range.", "The remaining notes are on the crystal's structure and ground state.", "The crystal lies 23 meV per atom above another structure of this formula, one from our own calculations in space group P4_122.", "The magnetic order is undecided, since the lowest states are too close to rank with confidence."]}, "run_times": {"this_property": ["Our DFT code, r²SCAN single point with density of states (12 atoms, 256 k-points, 1,568-point k-mesh for the density of states, spin-polarised): 2.1 min on 16 vCPUs (Intel Xeon)."]}}